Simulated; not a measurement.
{"step": "HCl* → Cl* + H*", "covered_by": "Cl*, 8 in the cell, or 6.9 a nm²", "face": "NiSi(111)", "about": "Part of a network of reactions for the thermal atomic layer deposition of NiSi on itself. The slab was cut from the crystal at rev-vdW-DF2's lattice (a = 5.156, b = 3.364, c = 5.600 Å), and is 8.2 Å thick, with its lowest 57% of atoms held and Ni and Si outermost. In rev-vdW-DF2 it had the lowest surface energy, by only 1 to 3%, of 39 endings of 9 low-index faces that aren't polar, each in its smallest cell, at chemical potentials midway between those of the film's equilibria with its two neighbouring solids. In rev-vdW-DF2's tests of this slab with Cl, CO and an adatom, a finer k-mesh than the energies' moved an energy of adsorption by up to 0.01 eV (0.8%), a wider cell (where the site was the same) by 0.009 eV (0.7%), and more held layers by 0.03 eV (2.3%), where the percentages are of those energies' mean size.", "method": "Plane-wave PAW DFT in our DFT code. rev-vdW-DF2 made the structures and vibrations, from starts that learned potentials proposed, and r²SCAN+rVV10, optB88-vdW and RPBE are single points on those structures. optB88-vdW is close kin to rev-vdW-DF2, so their agreement shows little. RPBE has no dispersion, so it binds large fragments too weakly, to the slab and to each other. A star marks what is adsorbed. Energies are electronic, with no zero-point energy unless they say so. PET-MAD ran with D3 dispersion. The slab is Ni42Si48, with its lowest 51 atoms held, in a cell of 1.16 nm² by 25 Å, with a dipole correction. Its k-mesh is 2×2 shifted for structures and 3×3 shifted for energies, which are extrapolated from a Gaussian smearing of 0.2 eV. Each energy had a search for lower electronic states. rev-vdW-DF2's also tested for a magnet, and the other methods have spin only where it found one. In a bond or a structure the slab's atoms are marked (s) and the layer's (l), and z is from the slab's highest atom under the layer alone. Atoms count as bonded within 1.22 times the sum of their covalent radii plus 0.1 Å, and hollows of different stacking aren't told apart. Wavenumbers are with the slab held still, so by the reduced mass the stretch of a bond to one of its atoms is too low, by up to about half where that atom is much the lighter. The layer is held still too, so the stretch of a heavy atom's bond to one of its light atoms can be several times too low. The layer's copies are spectators, and whatever the equation names is added to them. Every structure has that same count, which stay whole on the slab but are arranged anew, and its energy is taken against the layer alone, as its own search arranged it, which needn't be the lowest way. What is added can squeeze the spectators into the rest of a small cell, which can cost more than on a wide face at this coverage. Only a metal atom that is added, bare or in a complex, may bond to spectators, and not if one of its ligands is their like. Any other bond to one counts as another species, and so as another step. Whether such a layer would form, or last at a process's temperature, isn't tested here. Each reactant and product is at its lowest found, in a cell of its own with the whole layer.", "the_layer_alone_in_rev-vdW-DF2": {"copies_by_their_bonds": {"Cl to 1 Si": 6, "Cl to 1 Ni and 1 Si": 2}}, "search": "The learned potential PET-MAD began 18 scans and 40 guesses with the bonds half made, tried tops in 96 further arrangements of the spectators, and refined the lowest. DFT tried 3 of its lowest paths, and a lower one may exist. Moves between sites, of the spectators too, are taken to be faster than the step.", "known_errors": ["Against 15 barriers of small molecules on Ru, Rh, Ir and NiAl, derived from measurements (three are those of functionals that match molecular beams, one of them RPBE), the mean absolute error was 0.41 eV (46% of the mean size) in rev-vdW-DF2, 0.50 (55%) in r²SCAN+rVV10, 0.35 (39%) in optB88-vdW and 0.16 (18%) in RPBE. On average rev-vdW-DF2 put the 7 from the gas 0.56 eV (77%) too low, the 5 splittings on the surface 0.29 eV (31%) too low and the 3 recombinations 0.28 eV (22%) too high. In rev-vdW-DF2, 29 differences between them of over 0.2 eV (0.87 on average) were 58% off, and 86% had the right sign. So rev-vdW-DF2 missed our pass mark (0.2 eV and 25%, with differences under 50% off and 85% right in sign). RPBE met it. Trends between faces are barely tested. No measured case had a halogen, a precursor or a large ligand, or was on Mo or a silicide.", "That check is of clean faces. Among spectators only two values were checked, water's binding among O on Ru and CO's barrier to burning among O on Rh (with 0.44 of a layer, against the measured 0.5), and the mean absolute error was 0.18 eV (20% of the mean size) in rev-vdW-DF2, 0.33 (37%) in r²SCAN+rVV10, 0.18 (21%) in optB88-vdW and 0.27 (30%) in RPBE. These are too few for a pass.", "A lower arrangement may exist. A fragment that is no step's reactant has seldom had such a start.", "Of 161 random states and tops on covered faces, a search twice as long from another seed found one lower by over 0.1 eV for 29 (18%), by 1.12 eV at most, and only a higher one for 25. It found one for 1 of the 2 that had none.", "In 14 random cases with no spin in the narrower cells, VASP's r²SCAN+rVV10 gave the saddles' heights over their two ends within 0.008 eV of this program's on average (1.0% of their mean size), and 0.04 eV at worst."], "outcome": "The top is a saddle that was converged on DFT's forces, with a negative curvature along its mode. DFT relaxations from its two sides gave the structures before and after it. Those could stop at 0.05 eV/Å, so either may be a shelf and no true minimum.", "top_above_the_reactants_eV": {"covered": {"rev-vdW-DF2": 0.63, "r²SCAN+rVV10": 0.65, "optB88-vdW": 0.72, "RPBE": 0.94, "range": "0.31 eV, 42% of their mean size (0.09 eV without RPBE)"}, "clean": {"rev-vdW-DF2": 0.06, "r²SCAN+rVV10": 0.01, "optB88-vdW": 0.1, "RPBE": 0.14}}, "top_above_the_free_molecule_eV": {"covered": {"rev-vdW-DF2": 0.36, "r²SCAN+rVV10": 0.36, "optB88-vdW": 0.38, "RPBE": 1.06, "range": "0.70 eV, 130% of their mean size (0.02 eV without RPBE)", "signs": "agree"}, "clean": {"rev-vdW-DF2": -0.22, "r²SCAN+rVV10": -0.28, "optB88-vdW": -0.21, "RPBE": 0.18}}, "top_above_the_products_eV": {"covered": {"rev-vdW-DF2": 1.05, "r²SCAN+rVV10": 1.24, "optB88-vdW": 1.13, "RPBE": 1.12, "range": "0.19 eV, 17% of their mean size (0.19 eV without RPBE)"}, "clean": {"rev-vdW-DF2": 1.94, "r²SCAN+rVV10": 2.17, "optB88-vdW": 2.02, "RPBE": 1.96}}, "reaction_energy_eV": {"covered": {"rev-vdW-DF2": -0.42, "r²SCAN+rVV10": -0.59, "optB88-vdW": -0.41, "RPBE": -0.18, "range": "0.41 eV, 103% of their mean size (0.18 eV without RPBE)", "signs": "agree"}, "clean": {"rev-vdW-DF2": -1.89, "r²SCAN+rVV10": -2.16, "optB88-vdW": -1.92, "RPBE": -1.82}}, "rise_of_the_top_from_the_clean_face_eV": {"rev-vdW-DF2": 0.58, "r²SCAN+rVV10": 0.63, "optB88-vdW": 0.59, "RPBE": 0.88, "range": "0.30 eV, 45% of their mean size (0.05 eV without RPBE)", "signs": "agree"}, "rates": {"about": "By transition-state theory, at kT/h over the highest in free energy of the top and the two sides, with no tunnelling, diffusion or count of equivalent paths. Where two fragments meet, a constant is per site, and is to be multiplied by both coverages. The adsorbate's atoms vibrate harmonically on a rigid slab, with imaginary modes and those under 50 cm⁻¹ raised to that, which understates the entropy of what is loosely bound. They leave out the layer's own vibrations and the entropy of its arrangements.", "°C": [200, 300, 400], "forward": {"rev-vdW-DF2_zero_point_change_to_the_top_eV": -0.11, "rev-vdW-DF2_prefactor_over_the_top_at_300_°C_per_s": "7.1e+11", "log10_rate_constant_per_s": {"rev-vdW-DF2": [6.3, 7.3, 8.0], "r²SCAN+rVV10": [6.1, 7.1, 7.8], "optB88-vdW": [5.4, 6.5, 7.4], "RPBE": [3.0, 4.6, 5.7], "range": [3.3, 2.7, 2.3], "range_without_RPBE": [0.9, 0.8, 0.6]}}, "backward": {"rev-vdW-DF2_zero_point_change_to_the_top_eV": -0.13, "rev-vdW-DF2_prefactor_over_the_top_at_300_°C_per_s": "2.0e+13", "log10_rate_constant_per_s": {"rev-vdW-DF2": [3.4, 5.2, 6.5], "r²SCAN+rVV10": [1.3, 3.5, 5.0], "optB88-vdW": [2.6, 4.5, 5.9], "RPBE": [2.6, 4.6, 5.9], "range": [2.1, 1.7, 1.5], "range_without_RPBE": [2.1, 1.7, 1.5]}}, "from_the_gas": {"about": "Of an ideal gas that is trapped at every collision, and then either leaves or takes this step, on 15 sites a nm². It assumes a free way to where the path begins, which may be a ready hole in the layer, so the real chance may be orders of magnitude lower.", "collisions_per_site_and_s_at_10_Pa": [13000.0, 12000.0, 11000.0], "log10_chance_per_collision_if_the_way_in_is_free": {"rev-vdW-DF2": [-5.4, -4.8, -4.3], "r²SCAN+rVV10": [-5.4, -4.8, -4.3], "optB88-vdW": [-5.7, -5.0, -4.5], "RPBE": [-12.9, -11.0, -9.6], "range": [7.5, 6.2, 5.3], "range_without_RPBE": [0.3, 0.2, 0.2]}}}, "in_rev-vdW-DF2": {"apart": {"HCl*": "it lies clear of the slab", "Cl*": "Cl to 1 Si", "H*": "H to 1 Si"}, "along_the_path": {"before": {"eV_against_the_top_on_the_structures_mesh": -0.64, "parting_Cl1–H2_Å": 1.3, "bonded": "it lies clear of the slab"}, "top": {"eV_against_the_top_on_the_structures_mesh": 0.0, "parting_Cl1–H2_Å": 1.64, "bonded": "Cl to 1 Ni; H to 1 Ni"}, "after": {"eV_against_the_top_on_the_structures_mesh": -1.04, "parting_Cl1–H2_Å": 2.75, "bonded": "Cl to 1 Ni and 1 Si; H to 1 Ni and 1 Si"}}, "at_the_top": {"bonds_to_the_slab_Å": {"Cl1–Ni(s)": [2.49], "H2–Ni(s)": [1.76]}, "own_bonds_Å": {"Cl1–H2": 1.64}, "bader_charge_e": -0.23, "bader_charges_e": {"Cl1": -0.38, "H2": 0.15}, "work_function_eV": {"the_layer_alone": 5.57, "with_it": 5.62}, "wavenumbers_cm-1": "879i 96 108 199 466 775", "to_the_nearest_spectators_Å": ["H2–Cl(l) 3.26", "Cl1–Cl(l) 3.31", "Cl1–Cl(l) 3.50"], "structure_Å": "Cl1 0.00 0.00 2.06; H2 -0.50 -1.15 1.00; Ni(s) -0.43 0.91 -0.21; Ni(s) -1.00 -1.66 -0.61; Cl(l) -2.82 -3.16 2.09; Cl(l) -3.30 0.16 1.86; Cl(l) -1.23 3.27 2.10"}}, "notes": ["In RPBE the reactant lies above the free molecule at this structure, so barriers and rates from that state mean little there."], "run_times": ["a search for a fragment's layers with the learned potential PET-MAD (106 atoms): 2,197 s on 16 vCPUs (AMD EPYC).", "anneals by molecular dynamics, and relaxations with a learned potential, and not DFT (98 atoms): 112 s on one shared H100.", "relaxations with a learned potential, and not DFT (98 atoms): 1 s on one shared H100.", "rev-vdW-DF2 relaxation of a slab in our DFT code, 5 runs (98 atoms): 70 to 90 s each on 16 vCPUs (AMD EPYC, Intel Xeon).", "rev-vdW-DF2 single point on a slab in our DFT code, with a search for lower electronic states, 3 runs (98 to 100 atoms): 60 to 374 s each on 16 vCPUs (AMD EPYC, Intel Xeon).", "a search for a fragment's poses with the learned potential PET-MAD (92 atoms): 257 s on 16 vCPUs (AMD EPYC).", "a search for a step's saddles with the learned potential PET-MAD, 2 runs (92 to 100 atoms): 1,489 to 2,029 s each on 16 vCPUs (AMD EPYC).", "a search for a fragment's poses among spectators with the learned potential PET-MAD (100 atoms): 391 s on 16 vCPUs (Intel Xeon).", "rev-vdW-DF2 search for a saddle and its ends in our DFT code, with the learned potential PET-MAD choosing the steps (100 atoms): 1,259 s on 16 vCPUs (Intel Xeon).", "r²SCAN+rVV10 single point on a slab in our DFT code, with a search for lower electronic states, 2 runs (98 to 100 atoms): 208 to 278 s each on 16 vCPUs (AMD EPYC, Intel Xeon).", "optB88-vdW single point on a slab in our DFT code, with a search for lower electronic states, 2 runs (98 to 100 atoms): 86 to 179 s each on 16 vCPUs (AMD EPYC, Intel Xeon).", "RPBE single point on a slab in our DFT code, with a search for lower electronic states, 2 runs (98 to 100 atoms): 49 to 53 s each on 16 vCPUs (AMD EPYC).", "rev-vdW-DF2 force constants of an adsorbate by finite differences in our DFT code (100 atoms): 499 s on 16 vCPUs (Intel Xeon)."]}